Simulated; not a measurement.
{"formula": "SrCO3", "space_group": "Pnma", "property": "relaxed structure and ground state", "method": {"name": "HSEsol", "program": "dft", "in_general": "The crystal is relaxed with density functional theory in a plane-wave PAW code, using HSEsol, a hybrid of PBEsol with a quarter of exact exchange at short range, with spin. DFT starts from a learned potential's guess (PET-MAD or PET-OMat) where that lies near the starting structure, and from the starting structure too where the guess goes far. A few collinear magnetic orders are tried wherever a moment survives, and the relaxation keeps the starting symmetry unless such an order lowers it. All this is at 0 K, for perfectly ordered crystals, without zero-point energy, spin–orbit coupling, a Hubbard U or long-range dispersion forces. Here r²SCAN relaxes each crystal first and searches its magnetic orders. HSEsol then relaxes it again on a coarser k-mesh, and its energy is corrected to the usual mesh by the change that r²SCAN shows between the two. In HSE06, where we tested it, that leaves an error of about 2 meV per atom in an insulator, and up to 20 in a metal. Where both functionals give a crystal no moments and a gap of over 0.15 eV, and r²SCAN shows that the coarser mesh displaces its structure, that is corrected in the same way.", "caveats": ["HSEsol keeps HSE06's screening length, which HSE06's authors chose partly by its agreement with 13 solids' measured band gaps, and this crystal may have been among them."]}, "structure": {"cell": {"a": 5.953, "b": 5.066, "c": 8.355}, "sites": [["Sr", "4c", 0.2438, 0.25, 0.084], ["C", "4c", 0.0854, 0.25, 0.742], ["O", "4c", 0.0941, 0.25, 0.5895], ["O", "8d", 0.0864, 0.0318, 0.8188]], "relaxed_in": "HSEsol", "starting_structure": "a measured one from the Crystallography Open Database", "before_relaxation": {"space_group": "Pnma", "cell": {"a": 6.02, "b": 5.093, "c": 8.376}, "sites": [["Sr", "4c", 0.2417, 0.25, 0.0841], ["C", "4c", 0.08, 0.25, 0.742], ["O", "4c", 0.095, 0.25, 0.587], ["O", "8d", 0.088, 0.031, 0.819]]}}, "values": {"volume_Å3_per_atom": 12.6, "density_g_per_cm3": 3.89, "formation_energy_eV_per_atom": -2.44, "band_gap_eV": 6.4, "least_direct_gap_eV": 6.43, "magnetic_order": "none"}, "measured": ["Measured at an unlisted temperature: a = 6.020 Å, b = 5.093 Å and c = 8.376 Å (Pannhorst and Löhn, Zeitschrift für Kristallographie 131, 455, 1970; COD 9008198). The relaxed volume is 1.9% smaller. In the measured cell, the relaxed fractional coordinates put every atom within 0.04 Å of its measured place."], "notes_on_the_results": {"notes": ["Relaxed SrCO₃: space group Pnma, 20 atoms in the primitive cell, 12.60 Å³ per atom, 3.89 g/cm³", "Neighbours: Sr has 9 O at 2.54 to 2.71 Å. C has 3 O at 1.28 Å. O1 has 1 C at 1.28 Å and 3 Sr (1 at 2.54 and 2 at 2.71 Å). O2 has 1 C at 1.28 Å and 3 Sr (1 at 2.56, 1 at 2.63 and 1 at 2.65 Å). The shortest Sr–C distance is 3.01 Å.", "Formation energy: −2.440 eV per atom, from fcc Sr (space group Fm-3m, ferromagnetic in the lowest state that our search found in HSEsol, unlike the real metal), graphite (space group P6_3/mmc) and O₂ molecules.", "Magnetism: no moments.", "r²SCAN had relaxed the crystal to 12.91 Å³ per atom.", "Band gap (HSEsol): 6.40 eV, indirect, from the zone-boundary point k = (0.5, 0, 0) to Γ. The least direct gap is 6.43 eV, at Γ. On this structure r²SCAN's gap is 5.18 eV, and its least direct gap is 5.20 eV. Here k is in the reciprocal axes of the conventional cell."]}, "run_times": {"this_calculation": ["r²SCAN single point, 4 runs (20 atoms): from 4 s (18 k-points) to 12 s (160 k-points) on 4 vCPUs (AMD EPYC), summing to 36 s.", "r²SCAN relaxation (20 atoms, 36 k-points, 5 steps): 11 s on 4 vCPUs (Intel Xeon).", "HSEsol relaxation (20 atoms, 18 k-points, 7 steps): 3.9 min on 16 vCPUs (AMD EPYC).", "r²SCAN single point with band energies (20 atoms, 36 k-points, bands at 71 k-points): 6 s on 16 vCPUs (AMD EPYC).", "r²SCAN single point with band energies (20 atoms, 36 k-points, bands at 15 k-points): 8 s on 4 vCPUs (AMD EPYC).", "HSEsol single point with band energies (20 atoms, 24 k-points, bands at 1 k-point): 30 s on 16 vCPUs (AMD EPYC).", "Together these used 76 vCPU-minutes."]}}